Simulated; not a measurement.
{"formula": "AuIn2", "space_group": "Fm-3m", "property": "sound speeds, the Debye temperature, and rough estimates of the thermal conductivity", "method": {"name": "Christoffel's equation for sound, starting from the crystal as relaxed in PBEsol", "program": "dft", "run_in": "PBEsol", "by_quantity": ["Debye temperature, longitudinal speed of sound, transverse speed of sound: PBEsol, from the elastic constants"], "in_general": "The elastic constants, from strained cells in the ground state's own method, give the speeds and the Debye temperature. Cahill's model gives the conductivity of a glass, and Slack's formula a rough one for the crystal, with no scattering calculated and the anharmonicity guessed from Poisson's ratio. In our test on 51 measured crystals, with r²SCAN's elastic constants, Slack's was typically off by a factor of 2.6, either way. The ground state's own program gives the stresses. Our own scripts fit the elastic constants to them, and apply the published formulas."}, "values": {"longitudinal_sound_speed_of_a_polycrystal_in_km/s": 3.09, "shear_sound_speed_of_a_polycrystal_in_km/s": 1.46, "Debye_mean_of_the_sound_speeds_in_km/s": 1.64, "highest_sound_speed_in_any_direction_in_km/s": 3.14, "lowest_sound_speed_in_any_direction_in_km/s": 1.35, "acoustic_impedance_of_a_polycrystal_in_MRayl": 31.3, "Debye_temperature_from_the_elastic_constants_in_K": 171, "least_lattice_thermal_conductivity_at_300_K_by_Cahill's_model_in_W/(m_K)": 0.4, "lattice_thermal_conductivity_at_300_K_by_Slack's_formula_in_W/(m_K)": null}, "structure": {"cell": {"a": 6.539}, "sites": [["Au", "4a", 0, 0, 0], ["In", "8c", 0.25, 0.25, 0.25]], "relaxed_in": "PBEsol", "starting_structure": "a measured one from the Crystallography Open Database"}, "notes_on_the_results": {"notes": ["Sound, from the elastic constants by the DFT code's PBEsol: in a polycrystal 3.09 km/s lengthwise and 1.46 in shear, from a bulk modulus of 68.1 GPa, a shear modulus of 21.6 GPa and a density of 10.13 g/cm³. Its acoustic impedance is 31.3 MRayl.", "The three waves' speeds in km/s are 3.03, 1.54 and 1.54 along a. Over all directions they range from 1.35 to 3.14.", "Debye temperature: 171 K, from a mean speed of 1.64 km/s, which is over the single crystal's directions and weights the slowest waves most.", "Cahill's model gives 0.40 W/(m K) at 300 K for the conductivity that its lattice would have as a glass, which is roughly the least that it could have.", "In PBEsol it is a metal, whose electrons carry and scatter heat, so Slack's estimate is left out."]}, "run_times": {"this_calculation": ["PBEsol relaxation in a fixed cell for the elastic constants, 2 runs (3 atoms, 16×16×16 k-mesh): 9 s (3 steps) and 20 s (4 steps) on 16 vCPUs (AMD EPYC)."]}}